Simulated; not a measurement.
{"formula": "BaMgPtZn2", "space_group": "Imm2", "property": "Bader charges", "method": {"name": "r²SCAN, with Bader's analysis of the density", "program": "our DFT code", "known_error": "In our tests on over 100 crystals, our DFT code's and VASP's mean charges of an element differed by 0.01 e in the median, and by about 0.3 e at most, in perchlorates, where our DFT code's match a calculation with all the electrons."}, "notes": ["Sites are numbered by element in the order of the structure's list, and are given only where an element's atoms differ by 0.05 e or more.", "A Bader charge is not an oxidation state: in a salt it's usually smaller, and in an alloy it also counts how the atoms share the space.", "Our own script averages the atoms' charges, and gives any maximum of the density on a bond between two like atoms of a non-metal or metalloid to those atoms.", "Electrons between the atoms, as in an electride, count as an atom's unless the density has a maximum there.", "The values leave out spin–orbit coupling."], "values": {"mean_charges_e": {"Ba": 1.22, "Mg": 1.42, "Pt": -1.76, "Zn": -0.44}, "charges_of_unlike_sites_e": {"Zn1": -0.73, "Zn2": -0.15}, "mean_basin_volumes_Å3": {"Ba": 26.1, "Mg": 8.0, "Pt": 32.5, "Zn": 23.0}}, "structure": {"cell": {"a": 4.371, "b": 4.393, "c": 11.732}, "sites": [["Ba", "2a", 0, 0, 0], ["Mg", "2b", 0, 0.5, 0.2401], ["Pt", "2a", 0, 0, 0.6101], ["Zn", "2a", 0, 0, 0.3859], ["Zn", "2b", 0, 0.5, 0.7404]], "relaxed_in": "r²SCAN", "starting_structure": "a calculated one from the Alexandria database"}, "ground_state": {"method": "r²SCAN", "program": "our DFT code", "energy_above_hull_meV_per_atom": 75, "magnetic_order": "none"}, "run_times": {"this_property": ["Our DFT code, r²SCAN single point with Bader charges (5 atoms, 864 k-points): 33 s on 4 vCPUs (AMD EPYC)."]}}